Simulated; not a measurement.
{"what": "the F 1s, Si 2p and O 1s XPS lines at a defect", "defect": "a dangling bond on Si, backed by three Si (a centre of the Pb family)", "passivant": "F", "place": "1.0 Å into the Si₀.₇₅Ge₀.₂₅ from interface 1, strained Si₀.₇₅Ge₀.₂₅(110) under SiO₂", "stack": "SiO₂ on strained Si₀.₇₅Ge₀.₂₅(110)", "series": ["XPS lines: F on the dangling bonds in a stack of SiO₂ on strained Si₀.₇₅Ge₀.₂₅(110)"], "model": "The clean cell has 231 atoms and is 10.9 × 11.5 Å in the plane. It repeats 19 Å of Si₀.₇₅Ge₀.₂₅ and 12 Å of amorphous SiO₂, with no vacuum. In the plane the Si₀.₇₅Ge₀.₂₅ has r²SCAN's lattice constant of Si (a = 5.444 Å). The alloy has its share of Ge in each plane, at random, but its atoms that bond to the film's anions are all Si, and so are those that bear H. Its band edges are those of a 16-atom cell, which in r²SCAN lay within 0.06 eV (about 10% of the gap) of the mean of six random 64-atom ones. The film is one small, fully bonded network of about 2.3 g/cm³, which stands in for the glass. The channel's atoms with one, two and three bonds to O number 10, 1 and 0 at interface 1, and 10, 0 and 0 at interface 2. The cell has the bonds of a model of SiO₂ on Si(110). That is one of 48 networks that were annealed by switching bonds under a model of springs, with six H atoms on chosen sorts of site. The learned potential PET-MAD relaxed the lowest, and r²SCAN chose among eight for a low energy, a clean gap, a small field in the channel and a usual density. The cell was aged until 47 anneals and pushes with PET-MAD proposed nothing that r²SCAN put 0.01 eV lower. r²SCAN then relaxed its atoms and its period. A real interface has many local structures, and this is only one.", "method": "XPS binding energies by ΔSCF in VASP 6.6.1, with plane waves to 420 eV and PAW potentials, in the screened hybrid HSE06, the meta-GGA r²SCAN and the GGA PBEsol, each self-consistent. A binding energy is the total energy with one core electron taken from one atom, less the ground state's, with the atoms held. The valence electrons relax about the hole. The hole is spherical and has no spin, and the other core electrons are frozen, so there are no multiplets, spin–orbit splittings, satellites or widths. The structures were relaxed beforehand in our DFT code's HSE06. The runs have the one k-point (¼, ¼, ¼). The electron leaves the cell, and the hole's periodic images are removed by this study's own solution of Komsa and Pasquarello's model, with the layers' calculated optical permittivities. That leaves a lone hole at its nearest interface, with the thick layer on each side going on for ever, and with any layer of under 8.5 Å between them as it is. No layer has free carriers. The defect has the lowest form that a search found near its site, from starts that were built by rule or proposed by learned potentials. It's named as it was built, and its bonds show what it became. Only a few of the added and near atoms have a hole. Most near ones were picked for a bond to an added atom or for the largest change of their potential in our DFT code, so they aren't typical. Each charge has the spin that a search for lower electronic states found in our DFT code, and keeps it with the hole. Of the charges that stayed at the defect, those given are up to three that HSE06 has lowest as the Fermi level crosses the gap of Si₀.₇₅Ge₀.₂₅, with the one at its top, and the neutral one of a bare O vacancy. None under −4 was tried, and those over +4 only for some impurities and added protons. The defect's own images are removed by that model too, with static permittivities, and its cell is lined up with the clean stack at the far atoms. The PAW files are F, Ge_d_GW, H, O and Si_GW. VASP's warning from BRMIX comes once, as a charged cell's run starts from neutral atoms' densities, and is harmless there. Where mixing didn't settle, a run went on by direct minimisation, and any error from FEXCP is that first try's.", "known_errors": "Against measurements, this study's HSE06 values (r²SCAN's at metals) were off on average by 0.32 eV (28.4%) in 55 shifts of atoms at interfaces or defects (with the right sign in 50 of the 51 of 0.3 eV or more), 0.33 eV (12.1%) in 16 shifts between layers (with the right sign in 16 of the 16 of 0.3 eV or more) and 0.42 eV (42% of a typical shift of 1 eV) in 38 lines counted from another element's or from a metal's Fermi level. Our marks are 25% with nine right signs in ten for each of the first two groups, and 0.5 eV for the third. By those, the first misses. Without GeO₂'s values, whose miss led us to change Ge's PAW file, the first group was 0.29 eV (26.6%) off, and the first misses. 49 more measured values have no calculated one. A measured peak's assignment to a bonding is itself often inferred, and some were measured on another shell, as Ga's and Ge's 3d. Of the shifts in the first two groups, Si's 36 were 0.20 eV (10.8%) off; O's 12 were 0.50 eV (32.1%) off. As a test of the frozen core, HSE06's shifts between gas molecules were set against all-electron ΔSCF in PySCF: F 1s was, on average over 9 shifts, 0.05 eV (3%) off, mostly too large; Si 2p was, on average over 5 shifts, 0.26 eV (12%) too large; O 1s was, on average over 15 shifts, 0.02 eV (1%) off. In r²SCAN, a cell of twice the area moved six shifts in three clean stacks by up to 0.04 eV (4% of a shift of 1 eV), and a 4 × 4 mesh of k-points by up to 0.01. A shift between two layers includes this model's interface dipole. Its error can only be judged from the band offsets, which have the functional's own error too. Over this study's defects the size checks average 0.02, 0.03 and 0.07 eV at charges 0, ±1 and ±2 (about 9, 3 and 6% of the initial-state changes), though far-reaching forms have none. At ±3 and ±4, where few have one, the correction for the defect's images averages 0.4 eV (25%). No higher charge has one, so those are the least sure. ", "conventions": "A shift is positive where the binding energy is higher, and counts from a layer's mean line in the clean stack: Si 2p from that of the Si₀.₇₅Ge₀.₂₅ and O 1s from that of the amorphous SiO₂. A mean line is that of the layer's regular inner atoms, with their mean initial state and the mean screening of up to three of them. A shift's initial-state part is that of the core's Kohn–Sham level in the ground state, and its final-state part is the rest, which comes from how the hole is screened. Each binding energy is calculated as a difference from the same line in a gas, and put on an absolute scale by the measured F 1s at 694.23 eV in HF (as given in Huang, J. Chem. Theory Comput., 20, 7990, 2024), Si 2p at 107.3 eV in SiH₄ (as given in Ozaki, arXiv:1607.05544, 2016) and O 1s at 539.9 eV in H₂O (as given in Huang, J. Chem. Theory Comput., 20, 7990, 2024). A shift uses no measured value. The valence edge of Si₀.₇₅Ge₀.₂₅ is its bulk's, at the layer's middle in the clean stack, in each functional's own bands, and a crystal's includes spin–orbit coupling. Its distance from this cell's last filled level is our DFT code's, with r²SCAN's for PBEsol. A measurement from the Fermi level is higher by that level's height over the edge. An IAO charge is an atom's charge in our DFT code's intrinsic atomic orbitals, in HSE06, without the hole. Atoms keep their numbers in the clean stack. A depth counts from the plane that divides two layers, which an interface's own atoms can lie on either side of. Both interfaces are strained Si₀.₇₅Ge₀.₂₅(110) under SiO₂. Added atoms follow the last. A change is an atom's binding energy with the defect, less its own in the clean stack. Places in Å count from the defect's centre, with z across the layers.", "mean_lines_of_the_clean_stack": [{"line": "Si 2p", "layer": "Si₀.₇₅Ge₀.₂₅", "inner_atoms": 54, "of_which_a_hole_counts_in_the_mean": 1, "shift_eV": "the zero", "Si 2p binding energy from the valence edge of Si₀.₇₅Ge₀.₂₅, eV": {"HSE06": 99.41, "r²SCAN": 99.53, "PBEsol": 99.83}, "standard_deviation_of_their_initial_state_shifts_in_PBEsol_eV": 0.06, "slope_of_the_layer's_initial_state_shifts_along_z_in_PBEsol_eV_per_nm": 0.01, "part of the line that is screening by the other layers, in the continuum model, eV": 0.02}, {"line": "Si 2p", "layer": "amorphous SiO₂", "inner_atoms": 17, "of_which_a_hole_counts_in_the_mean": 3, "shift_eV": {"HSE06": 3.91, "r²SCAN": 4.02, "PBEsol": 3.64}, "Si 2p binding energy from the valence edge of Si₀.₇₅Ge₀.₂₅, eV": {"HSE06": 103.31, "r²SCAN": 103.55, "PBEsol": 103.47}, "standard_deviation_of_their_initial_state_shifts_in_PBEsol_eV": 0.13, "slope_of_the_layer's_initial_state_shifts_along_z_in_PBEsol_eV_per_nm": 0.03, "part of the line that is screening by the other layers, in the continuum model, eV": -0.26}, {"line": "O 1s", "layer": "amorphous SiO₂", "inner_atoms": 34, "of_which_a_hole_counts_in_the_mean": 3, "shift_eV": "the zero", "O 1s binding energy from the valence edge of Si₀.₇₅Ge₀.₂₅, eV": {"HSE06": 532.33, "r²SCAN": 532.63, "PBEsol": 532.78}, "standard_deviation_of_their_initial_state_shifts_in_PBEsol_eV": 0.12, "slope_of_the_layer's_initial_state_shifts_along_z_in_PBEsol_eV_per_nm": 0.03, "part of the line that is screening by the other layers, in the continuum model, eV": -0.22}], "the_same_atoms_in_the_clean_stack": [{"atom": "Si110", "place": "0.9 Å into the Si₀.₇₅Ge₀.₂₅ from interface 1", "bonds_angstrom": {"H121": 1.492, "Si120": 2.34, "Si111": 2.349, "Si99": 2.362}, "iao_charge": 0.02, "Si 2p shift, eV": {"HSE06": 0.01, "r²SCAN": 0.03, "PBEsol": -0.02}, "parts_of_PBEsol's_shift_eV": {"initial_state": -0.35, "final_state": 0.33}}, {"atom": "O223", "place": "3.5 Å into the amorphous SiO₂ from interface 1", "bonds_angstrom": {"Si136": 1.613, "Si156": 1.614}, "bond_angles_degrees": [139], "iao_charge": -0.93, "O 1s shift, eV": {"HSE06": -0.17, "r²SCAN": -0.18, "PBEsol": -0.16}, "parts_of_PBEsol's_shift_eV": {"initial_state": -0.15, "final_state": -0.01}}], "with_the_defect": [{"charge": "0", "net_spin_moment_mu_B": 0, "Fermi levels at which our DFT code's HSE06 has it lowest of the charges that stayed at the defect, in eV over the valence edge of Si₀.₇₅Ge₀.₂₅ where that layer comes nearest, in a gap of 0.9 eV": [0.0, 0.9], "place": "0.3 Å into the Si₀.₇₅Ge₀.₂₅ from interface 1", "new_bonds_angstrom": {"Si110–F232": 1.62}, "atoms_with_a_hole": [{"atom": "F232", "which": "added", "place": "0.3 Å into the amorphous SiO₂ from interface 1", "bonds_angstrom": {"Si110": 1.617}, "iao_charge": -0.54, "F 1s binding energy from the valence edge of Si₀.₇₅Ge₀.₂₅, eV": {"HSE06": 685.1, "r²SCAN": 685.43, "PBEsol": 685.48}}, {"atom": "Si110", "which": "bonded to the added F", "place": "1.0 Å into the Si₀.₇₅Ge₀.₂₅ from interface 1", "bonds_angstrom": {"F232": 1.617, "Si120": 2.341, "Si111": 2.348, "Si99": 2.366}, "iao_charge": 0.57, "Si 2p shift, eV": {"HSE06": 0.99, "r²SCAN": 0.98, "PBEsol": 0.85}, "parts_of_PBEsol's_shift_eV": {"initial_state": 0.43, "final_state": 0.42}, "change_eV": {"HSE06": 0.98, "r²SCAN": 0.95, "PBEsol": 0.87}, "parts_of_PBEsol's_change_eV": {"initial_state": 0.78, "final_state": 0.09}}, {"atom": "O223", "which": "3.8 Å from the defect's centre", "place": "3.5 Å into the amorphous SiO₂ from interface 1", "bonds_angstrom": {"Si156": 1.611, "Si136": 1.611}, "bond_angles_degrees": [140], "iao_charge": -0.93, "O 1s shift, eV": {"HSE06": -0.25, "r²SCAN": -0.25, "PBEsol": -0.22}, "parts_of_PBEsol's_shift_eV": {"initial_state": -0.25, "final_state": 0.03}, "change_eV": {"HSE06": -0.08, "r²SCAN": -0.07, "PBEsol": -0.07}, "parts_of_PBEsol's_change_eV": {"initial_state": -0.1, "final_state": 0.03}}], "near_atoms_angstrom": {"Si110": [0.49, 0.0, -0.64], "F232": [-0.5, 0.0, 0.64], "Si99": [-0.87, -0.01, -2.57], "Si120": [1.81, 1.94, -0.59], "Si111": [1.81, -1.94, -0.61], "O179": [2.75, 1.93, 0.76], "O186": [-2.63, 2.19, 0.68], "O170": [2.79, -2.0, 0.71], "O227": [-0.53, -3.43, 0.93], "O197": [-2.82, -2.15, 0.81], "Si115": [0.34, -3.75, -0.43], "O223": [-0.57, -0.07, 3.8], "O182": [-1.17, 2.34, 2.87], "Si157": [-1.74, 3.16, 1.62], "Si154": [-1.88, -3.06, 1.77], "O222": [-1.7, -2.25, 3.14], "Si136": [-0.31, 1.51, 3.93], "Si98": [3.09, 1.91, -2.57], "Si102": [3.1, -1.89, -2.57]}, "PBEsol's initial-state changes of the near atoms' lines, with no hole, eV": {"Si110 2p": 0.78, "Si99 2p": -0.04, "Si120 2p": -0.03, "Si111 2p": -0.03, "O179 1s": 0.01, "O186 1s": -0.05, "O170 1s": 0.01, "O227 1s": -0.01, "O197 1s": -0.04, "Si115 2p": 0.02, "O223 1s": -0.1, "O182 1s": -0.06, "Si157 2p": -0.03, "Si154 2p": -0.03, "O222 1s": -0.05, "Si136 2p": -0.06, "Si98 2p": 0.04, "Si102 2p": 0.03}}], "agreement_of_the_functionals_on_the_changes": {"margin": 0.1, "all methods": {"on_each_atom's_sign": {"agree": 1, "disagree": 0, "too_close_to_tell": 1}, "on_each_pair's_order": {"agree": 1, "disagree": 0}}, "r²SCAN against HSE06": {"on_each_atom's_sign": {"agree": 1, "disagree": 0, "too_close_to_tell": 1}, "on_each_pair's_order": {"agree": 1, "disagree": 0}, "mean_difference": -0.01, "mean_absolute_difference_as_percent_of_the_mean_size": 3.8, "mean_absolute_difference_in_changes_between_atoms_as_percent_of_their_mean_size": 3.8}, "PBEsol against HSE06": {"on_each_atom's_sign": {"agree": 1, "disagree": 0, "too_close_to_tell": 1}, "on_each_pair's_order": {"agree": 1, "disagree": 0}, "mean_difference": -0.05, "mean_absolute_difference_as_percent_of_the_mean_size": 11.3, "mean_absolute_difference_in_changes_between_atoms_as_percent_of_their_mean_size": 11.3}}, "median minutes for one hole on 32 CPUs, with each functional starting from the last one's orbitals": {"PBEsol": 4.0, "r²SCAN": 5.0, "HSE06": 23.6}, "run_times": ["single points of the ground state in VASP, in PBEsol, then r²SCAN, then HSE06, 2 runs (231 atoms): 2,148 to 2,427 s each on 32 vCPUs (AMD EPYC, Intel Xeon).", "single points with a core hole in VASP, in PBEsol, then r²SCAN, then HSE06, 12 runs (231 atoms): 1,481 to 3,128 s each on 32 vCPUs (AMD EPYC, Intel Xeon)."]}